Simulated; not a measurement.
{"formula": "Sc2RuAg3", "space_group": "P4/mmm", "property": "Bader charges", "method": {"name": "r²SCAN, with Bader's analysis of the density", "program": "our DFT code", "known_error": "In our tests on over 100 crystals, our DFT code's and VASP's mean charges of an element differed by 0.01 e in the median, and by about 0.3 e at most, in perchlorates, where our DFT code's match a calculation with all the electrons."}, "notes": ["Sites are numbered by element in the order of the structure's list, and are given only where an element's atoms differ by 0.05 e or more.", "A Bader charge is not an oxidation state: in a salt it's usually smaller, and in an alloy it also counts how the atoms share the space.", "Our own script averages the atoms' charges, and gives any maximum of the density on a bond between two like atoms of a non-metal or metalloid to those atoms.", "Electrons between the atoms, as in an electride, count as an atom's unless the density has a maximum there."], "values": {"mean_charges_e": {"Sc": 1.53, "Ru": -1.82, "Ag": -0.41}, "charges_of_unlike_sites_e": {"Ag1": -0.11, "Ag2": -0.56}, "mean_basin_volumes_Å3": {"Sc": 10.9, "Ru": 24.9, "Ag": 20.0}}, "structure": {"cell": {"a": 3.286, "c": 9.883}, "sites": [["Sc", "2g", 0, 0, 0.1532], ["Ru", "1c", 0.5, 0.5, 0], ["Ag", "1b", 0, 0, 0.5], ["Ag", "2h", 0.5, 0.5, 0.3366]], "relaxed_in": "r²SCAN", "starting_structure": "a calculated one, made by putting other elements into a structure from the Materials Project or the Crystallography Open Database and relaxing it with the learned potential PET-OMat"}, "ground_state": {"method": "r²SCAN", "program": "our DFT code", "energy_above_hull_meV_per_atom": 12, "magnetic_order": "none"}, "run_times": {"this_property": ["Our DFT code, r²SCAN single point with Bader charges (6 atoms, 864 k-points): 14 s on 4 vCPUs (AMD EPYC)."]}}